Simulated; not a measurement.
{"film": "amorphous In–Ga–Zn oxide (In:Ga:Zn = 2:1:3)", "defect": "one added H", "series": "Added H atoms in amorphous In–Ga–Zn oxide (In:Ga:Zn = 2:1:3), from site to site", "method": "Plane-wave PAW DFT in our DFT code, at the one k-point (¼, ¼, ¼) and at the film's own fixed lattice. r²SCAN found the structures, with the middle of a smooth cutoff at 330 eV in the searches and then at 540 eV. HSE06, DD-PBE0 and HISS are single points at those structures, at 510 eV. DD-PBE0 has 1/ε∞ = 0.26 of exact exchange, by the film's calculated ε∞, and HISS is a double range-separated hybrid. An even number of electrons was relaxed without spin, and then tested for a lower magnetic state in r²SCAN, but in the hybrids only at saddles with a narrow gap. \"HSE06, relaxed\" is no single point, but has each structure converged again in HSE06. At each charge DFT relaxed starting structures about the site, and for a full shell that stayed there a learned potential proposed more. The lowest form at the site was taken, which needn't be the lowest in the cell. Where hops were searched, it then settled, step by step, into any lower minimum that it reaches with its electrons kept, either over less than 0.2 eV or, if that minimum is no hop away, by a way no higher than its lowest hop. Values are for the settled form unless they say otherwise. H was searched throughout one sphere, of radius 3.5 Å about an O, so its forms lie at different places. At +1 it's a hydroxyl. At −1 it was searched as H⁻ on metal, and separately as a hydroxyl beside two electrons that metals trap within 4.2 Å of the H, and a level takes the lower of those in each method unless it says otherwise. That second search mostly began by drawing two metals together as the O between them made way. It had no learned potential, hops or settling, so how fast its form arises is unknown, and charge 0 wasn't started from it. A formation energy has the Fermi level at the conduction edge, counts O from ½O₂ and H from ½H₂ at rest, and has Kumagai and Oba's correction for a charge's images. A level (q/q′) is the Fermi level at which those charges tie. Levels are counted from the same method's conduction edge in the perfect cell, with its atoms at rest, so a negative one is in the gap and a positive one in the band. That edge is at Γ, from a 2×2×2 mesh. Electrons that spread over more than a quarter of the atoms are the band's, and give no value. Atoms' shares and charges, lengths and harmonic wavenumbers are r²SCAN's. A free energy adds the ideal gas and three modes for each atom that comes or goes, and no other change in the film's vibrations or edges. To see whether the glass itself had relaxed, each full shell's form was undone, with any missing O put back in the best of up to 25 holes. A form one hop away wasn't, and may include such a gain. It's the end of one of the lowest few hops, and others may end lower. In, Ga and Zn count as bonded to O within 2.65, 2.35 and 2.5 Å, and to H within 2.45, 2.2 and 2.25. A bond to O is broken or made if it passes that by 0.15 Å on both sides. Coordinates are in Å from the O, the vacant site, the H or the middle of two H.", "film's_making": "The film is modelled by 7 cubic, periodic and stoichiometric cells of 162 atoms, with no surface and no hydrogen of their own. A learned potential cooled each from a melt, at 10 K/ps from 1,900 to 700 K, at no pressure. 3 more of this film's cells were dropped for beginning to crystallise. r²SCAN relaxed the cells to zero pressure, though a cube keeps a shear stress of about 1 GPa, and aged them: it put a vacancy (neutral, and +2) or a proton at each O, or a hydride beside each metal atom, relaxed, undid that and relaxed again, and kept any form that was over 0.04 eV lower with no O–O or metal–metal bond. A wider search can still find lower ones. A sputtered or ALD film isn't made so, and its structure may differ.", "known_errors": "At 34 sites r²SCAN's search was repeated with twice the effort and another seed. Of their 60 forms, 49 kept their energy within 0.05 eV. Seven came out lower, by up to 0.4 eV (about 30% of r²SCAN's gap), and four higher, by up to 0.75. Forms in five compositions were relaxed again in cells eight times as large, in r²SCAN at the lower cutoff and with no new search. Some bare vacancies then gave their electrons to the band, and fell by 0.4 to 1.5 eV (30% of r²SCAN's gap or more), so the small cell can hold forms that a film wouldn't. They were all three neutral ones whose filled level lay within 0.3 eV of the conduction edge, three of 13 from there to 0.7, and seven of nine at +1 within 0.6, but none of 13 deeper forms. With electrons kept at the defect, 39 levels moved by 0.05 eV (root mean square; 4% of that gap), and 81 formation energies by 0.06, but 20 others, in which more than five atoms move over 0.5 Å, by 0.18 (15%). At the same structures, 16 r²SCAN levels differed in VASP by 0.04 eV, and 40 formation energies by 0.07 (root mean squares; 3 and 5% of the gap). From each method's conduction edge, 29 levels lay on average 0.57 eV higher in r²SCAN than in the RPA with G₀W₀'s edge, and 0.40 higher in HSE06 (19 and 14% of G₀W₀'s gap). DD-PBE0's and HISS's differed from the RPA's by 2 and 5% of it (root mean squares), though their gaps are 17% wider. Those tests were made before the hydroxyl was searched at −1. With about twice the starts its energy stayed within 0.05 eV at 17 of 24 sites, fell at six, by up to 0.3 eV (about 25% of r²SCAN's gap), and rose at one, by 0.4. A site then also starts from the whole cell's other minima, which lowered about one in eight, by a median of 0.3 eV and up to 1.2. Others may be missed by as much. In cells eight times as large, 20 forms with two electrons trapped beside one H were relaxed again too. Five of the nine whose filled level lay over r²SCAN's conduction edge or within 0.3 eV of it gave them to the band, but none of 11 deeper ones. With their electrons kept, their levels moved by 0.05 eV (root mean square; 3% of r²SCAN's gap). With the hydroxyl, 13 r²SCAN levels differed in VASP by 0.02 eV (2% of the gap), and 11 lay on average 0.57 eV over the RPA's, HSE06's 0.36 over, DD-PBE0's 0.04 under and HISS's 0.06 over (19, 12, 1 and 2% of G₀W₀'s gap). The correction for images puts its whole charge at the H, which by a model of two point charges lowers its level by about 0.02 eV.", "lab_check": "We found no measured thermodynamic level or formation energy of this defect in an amorphous film, so those and their trends with composition are unchecked. r²SCAN and HSE06 make H a shallow donor in crystalline ZnO, In₂O₃ and β-Ga₂O₃, as H or muonium is observed to be, while DD-PBE0 and HISS put its (+1/−1) level 0.3 eV under β-Ga₂O₃'s conduction edge. In dense amorphous InGaZnO₄ each method makes the lowest H⁺ stabler than the lowest H⁻ up to the conduction edge, in all eight cells, and in HSE06 no neutral atom was stable at any of 58 sites, as measured carriers and muons imply. A hydroxyl beside two trapped electrons, which was searched after that check, is stabler than the cell's lowest H⁺ at the edge in one of them in DD-PBE0 and HISS, and in none in r²SCAN or HSE06. With no bar set, H⁻'s filled level there (at the 50 or so sites where it stood out from the valence band) was on average 27% shallower in HSE06 than a measured state that grows with H but may be OH's, and 3 to 6% deeper in HISS and DD-PBE0. Five of hydrogen's harmonic wavenumbers in crystalline ZnO and In₂O₃ were 5.3% from measured ones in r²SCAN (root mean square, with the stretches' anharmonicity taken out), which just misses our bar of 5%. HSE06's gap of amorphous InGaZnO₄ is 21% under measured ones, and DD-PBE0's and HISS's are 8 to 9% over.", "cell": {"atoms": "In24 Ga12 Zn36 O90", "side_Å": 12.63, "film's_density_g/cm³": 6.06}, "site": "cell 4, site 109, an O that was chosen at random, apart from its cell's others", "cell's_gap_eV": {"r²SCAN": 1.13, "HSE06": 2.23, "DD-PBE0": 3.02, "HISS": 3.15, "HSE06, relaxed": 2.29}, "calculated_static_permittivity_in_the_correction": 14.4, "charges": [{"charge": "+1", "starting_structures": "55, of which 14 went to another place or bonding", "hydrogen_is": "a hydroxyl", "hydrogen": [{"nearest_O_Å": 0.981, "next_O_Å": 1.82, "between_those_O_Å": 2.76, "nearest_O's_metals": "Zn at 2.02 Å (5 O), In at 2.17 Å (6 O), Zn at 2.18 Å (5 O)", "Bader_charge_e": 0.59}], "from_the_chosen_site_Å": 2.72, "film's_change": {"furthest_move": "O by 0.80 Å", "move_over_0.5_Å": "2 O, 2 Zn and 1 In", "bonds_broken": "3 In–O and 2 Zn–O", "bonds_made": "1 In–O and 2 Zn–O"}, "atoms_within_3.5_Å_xyz": "H 0.00 0.00 0.00; O -0.57 -0.77 -0.20; O 0.44 1.70 0.48; Zn 0.56 -1.62 -1.65; Ga -0.38 1.23 2.07; In -2.34 0.42 -0.56; O 1.69 0.22 -1.78; Zn -1.62 -1.30 1.63; In 2.46 1.05 0.07; O 2.34 -1.27 0.57; O 0.05 -0.53 2.68; O -1.16 1.46 -2.08; O -2.14 0.82 1.71; Ga 0.33 0.86 -2.94; Zn 2.00 -0.81 2.45", "H's_wavenumbers_cm⁻¹": [3399, 1122, 834], "formation_energy_eV": {"r²SCAN": -1.07, "HSE06": -1.0, "DD-PBE0": -0.68, "HISS": -0.85, "HSE06, relaxed": -0.94}, "of_which_the_images'_correction_in_r²SCAN_eV": 0.09, "to_add_for_a_free_energy_eV": {"for its H, against 0.05 bar of H₂": {"100 °C": 0.45}}}, {"charge": "0", "searched_without": "any start from the hydroxyl beside trapped electrons, which with one electron may be a form too, and the lowest", "starting_structures": "2, of which 1 gave electrons to the conduction band", "hydrogen_is": "H on metal", "hydrogen": [{"nearest_O_Å": 2.168, "its_metals": "Zn at 1.61 Å (3 O), Zn at 1.74 Å (4 O), Zn at 1.88 Å (4 O)", "Bader_charge_e": -0.26}], "from_the_chosen_site_Å": 3.83, "film's_change": {"furthest_move": "O by 1.20 Å", "move_over_0.5_Å": "1 O and 1 Zn", "bonds_broken": "1 In–O and 3 Zn–O", "bonds_made": "1 In–O and 2 Zn–O"}, "formation_energy_eV": {"r²SCAN": 2.13, "HSE06": 2.62, "DD-PBE0": 2.65, "HISS": 2.87}}, {"charge": "−1", "searched_as": "H⁻ on metal", "starting_structures": "45, of which 18 went to another place or bonding and 14 gave electrons to the conduction band", "hydrogen_is": "H on metal", "hydrogen": [{"nearest_O_Å": 2.134, "its_metals": "Zn at 1.55 Å (3 O), Zn at 1.75 Å (4 O), Zn at 1.92 Å (4 O)", "Bader_charge_e": -0.42}], "from_the_chosen_site_Å": 3.54, "film's_change": {"furthest_move": "O by 1.35 Å", "move_over_0.5_Å": "1 O, 1 In and 1 Zn", "bonds_broken": "1 In–O and 3 Zn–O", "bonds_made": "2 In–O and 2 Zn–O"}, "atoms_within_3.5_Å_xyz": "H 0.00 0.00 0.00; Zn -0.72 -0.62 -1.22; Zn 1.62 0.28 0.60; Zn -0.57 -0.45 1.78; O 0.20 1.48 1.52; O 2.33 -1.35 -0.34; O -2.39 -0.65 1.14; O -0.42 -2.60 -0.98; O 0.56 -2.03 1.94; Zn -0.47 2.81 0.33; O 0.57 -0.59 -2.78; O 2.47 1.62 -0.75; O -2.06 0.31 -2.28; Zn 2.96 -0.10 -1.68; Zn -3.30 0.99 0.47", "H's_wavenumbers_cm⁻¹": [2003, 847, 453], "highest_filled_Kohn–Sham_level_with_over_8%_on_H,_where_near_or_over_the_valence_edge_eV": {"r²SCAN": -0.69, "HSE06": -1.64, "DD-PBE0": -2.41, "HISS": -2.4, "HSE06, relaxed": -1.71}, "formation_energy_eV": {"r²SCAN": 1.39, "HSE06": 1.28, "DD-PBE0": 0.94, "HISS": 1.02, "HSE06, relaxed": 1.26}, "of_which_the_images'_correction_in_r²SCAN_eV": 0.09, "to_add_for_a_free_energy_eV": {"for its H, against 0.05 bar of H₂": {"100 °C": 0.32}}}, {"charge": "−1", "searched_as": "a hydroxyl beside two trapped electrons", "starting_structures": "102, of which 58 gave electrons to the conduction band, 4 went to another place or bonding and 3 trapped their charge elsewhere in the film", "hydrogen_is": "a hydroxyl", "hydrogen": [{"nearest_O_Å": 0.986, "next_O_Å": 1.79, "between_those_O_Å": 2.76, "nearest_O's_metals": "Ga at 1.94 Å (4 O), Zn at 2.03 Å (4 O), Zn at 2.28 Å (5 O)", "Bader_charge_e": 0.61}], "trapped_electrons": {"of_the_highest_filled_level": "In with 5 O has 17% (and gains 0.55 e), Zn with 3 O has 17% (and gains 0.38 e)", "closest_of_those_metals": "In–Zn at 2.58 Å, against 3.70 in the perfect film"}, "from_the_chosen_site_Å": 1.01, "film's_change": {"furthest_move": "Zn by 1.01 Å", "move_over_0.5_Å": "2 Zn and 1 O", "bonds_broken": "2 Zn–O", "bonds_made": "1 Zn–O"}, "atoms_within_3.5_Å_xyz": "H 0.00 0.00 0.00; O 0.49 0.16 -0.84; O -1.06 -0.42 1.37; Zn 0.77 -0.59 2.15; Ga 0.03 1.97 -1.41; Zn -1.33 -0.69 -1.93; Zn 2.49 -0.10 -0.96; O -1.70 1.43 -1.72; O 1.18 1.39 2.18; O 1.08 -2.42 1.33; Ga -2.03 0.95 2.10; O -1.02 -2.60 -1.47; Zn 0.39 -3.20 -0.27; O -1.42 2.55 1.43; Zn -2.16 -1.98 1.42; O 0.80 3.16 -0.29; Ga 0.40 2.91 1.48", "H's_wavenumbers_cm⁻¹": [3290, 1064, 895], "trapped_electrons'_Kohn–Sham_level_eV": {"r²SCAN": 0.26, "HSE06": -0.14, "DD-PBE0": -0.82, "HISS": -0.46, "HSE06, relaxed": -0.43}, "formation_energy_eV": {"r²SCAN": 0.87, "HSE06": 0.73, "DD-PBE0": 0.42, "HISS": 0.62, "HSE06, relaxed": 0.69}, "of_which_the_images'_correction_in_r²SCAN_eV": 0.05, "to_add_for_a_free_energy_eV": {"for its H, against 0.05 bar of H₂": {"100 °C": 0.44}}, "relaxed_at_+1,_in_r²SCAN_at_the_lower_cutoff": {"over_the_form_given_at_+1_eV": 0.81, "film's_furthest_atom_from_its_first_place_Å": 0.6}}], "level_(+1/−1)_from_the_conduction_edge_eV": {"r²SCAN": 0.97, "HSE06": 0.86, "DD-PBE0": 0.55, "HISS": 0.73, "HSE06, relaxed": 0.82}, "that_level_with_each_form_at_−1_eV": {"searched as H⁻ on metal": {"r²SCAN": 1.23, "HSE06": 1.14, "DD-PBE0": 0.81, "HISS": 0.93, "HSE06, relaxed": 1.1}, "searched as a hydroxyl beside two trapped electrons": {"r²SCAN": 0.97, "HSE06": 0.86, "DD-PBE0": 0.55, "HISS": 0.73, "HSE06, relaxed": 0.82}}, "stable_charge_at_the_conduction_edge,_before_any_hop": {"r²SCAN": "+1", "HSE06": "+1", "DD-PBE0": "+1", "HISS": "+1", "HSE06, relaxed": "+1"}, "those_methods_agree_on_it": true, "notes": ["At charge +1, the film doesn't go back once the defect is undone, but in r²SCAN stays 0.25 eV over where it began.", "At charge 0, in relaxed HSE06, the electrons lie in the conduction band, so there is no value.", "At charge 0, the program warns of gap_may_close in relaxed HSE06.", "At charge 0, relaxing in HSE06 led to another structure, with a move of 1.6 Å, so that has no value.", "In the first form at −1, it settled outside the places or the bonding that were searched, and the values are for where it went.", "In the first form at −1, the film doesn't go back once the defect is undone, but in r²SCAN stays 0.15 eV over where it began.", "In the second form at −1, in r²SCAN and HSE06, the highest filled level lies over the conduction edge or within 0.3 eV of it, so in a larger cell the band may take its electrons."], "note_on_the_runs": "A run of rough relaxations has up to four, with the time of all and the steps of the longest.", "run_times": ["rough r²SCAN relaxations of a search, in our DFT code, 61 runs (162 to 163 atoms): 94 to 1,493 s each on 4 vCPUs (AMD EPYC, Intel Xeon).", "relaxations with a learned potential, and not DFT, 2 runs (163 atoms): 5 to 6 s each on one shared H100.", "r²SCAN relaxation and single point, in our DFT code, 6 runs (162 to 163 atoms): 151 to 620 s each on 8 vCPUs (AMD EPYC, Intel Xeon).", "single points in HSE06, DD-PBE0, HISS, with the search for lower states, in our DFT code, 3 runs (163 atoms): 40 to 176 s each on one H100.", "HSE06 relaxation and single point, in our DFT code, 3 runs (163 atoms): 23 to 79 s each on one H100.", "r²SCAN force constants by finite differences, in our DFT code, 3 runs (163 atoms): 227 to 322 s each on 8 vCPUs (AMD EPYC).", "the molecule H₂ in each method, in our DFT code (2 atoms): 46 s on one H200.", "single points in HSE06, DD-PBE0, HISS, with the search for lower states, in our DFT code (163 atoms): 686 s on 16 vCPUs (AMD EPYC).", "HSE06 relaxation and single point, in our DFT code (163 atoms): 436 s on 16 vCPUs (AMD EPYC).", "rough r²SCAN relaxations of a search, in our DFT code (162 atoms): 7 s on one H200.", "r²SCAN relaxation and single point, in our DFT code (162 atoms): 18 s on one H200.", "single points in HSE06, DD-PBE0, HISS, with the search for lower states, in our DFT code (162 atoms): 35 s on one H200.", "HSE06 relaxation and single point, in our DFT code (162 atoms): 26 s on one H200.", "single points in r²SCAN, HSE06, DD-PBE0, HISS, with the search for lower states, in our DFT code (162 atoms): 97 s on one H200.", "single points in HSE06, with the search for lower states, in our DFT code (162 atoms): 31 s on one H200."]}